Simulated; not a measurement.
{"formula": "La2Pd5Sb3", "space_group": "Cmc2_1", "property": "electric field gradients and quadrupole couplings", "method": {"name": "r²SCAN", "program": "our DFT code", "known_error": "In our tests on 74 crystals, 83 quadrupole couplings of various elements lay typically 10% from the measured ones, and within 25% four times in five, though small ones can be far off."}, "notes": ["The gradients are for atoms at rest. Vzz is the tensor's principal value of largest size. A coupling is the size of eQVzz/h, for the isotope's tabulated quadrupole moment Q (Stone, IAEA, INDC(NDS)-0833, 2021). A site's number counts its element's sites in the structure's order.", "Spin–orbit coupling is left out, which can move the gradients at and beside Sb. In our tests it moved some heavy elements' by next to nothing, and Bi's in Bi₂Se₃ by over half."], "caution": "Some of these results are doubtful; see the notes after them.", "values": {"sites": {"La1": {"Vzz_1e21_V_per_m2": 5.2, "asymmetry": 0.48, "isotope": "139La", "quadrupole_coupling_size_MHz": 25.9, "highest_NQR_line_MHz": 5.42}, "La2": {"Vzz_1e21_V_per_m2": -8.1, "asymmetry": 0.13, "isotope": "139La", "quadrupole_coupling_size_MHz": 40.3, "highest_NQR_line_MHz": 8.63}, "Pd1": {"Vzz_1e21_V_per_m2": 4.49, "asymmetry": 0.82, "isotope": "105Pd", "quadrupole_coupling_size_MHz": 71.7, "highest_NQR_line_MHz": 19.5}, "Pd2": {"Vzz_1e21_V_per_m2": 1.66, "asymmetry": 0.61, "isotope": "105Pd", "quadrupole_coupling_size_MHz": 26.4, "highest_NQR_line_MHz": 7.46}, "Pd3": {"Vzz_1e21_V_per_m2": 7.48, "asymmetry": 0.01, "isotope": "105Pd", "quadrupole_coupling_size_MHz": 119, "highest_NQR_line_MHz": 35.8}, "Pd4": {"Vzz_1e21_V_per_m2": -3.71, "asymmetry": 0.65, "isotope": "105Pd", "quadrupole_coupling_size_MHz": 59.1, "highest_NQR_line_MHz": 16.6}, "Pd5": {"Vzz_1e21_V_per_m2": -8.69, "asymmetry": 0.77, "isotope": "105Pd", "quadrupole_coupling_size_MHz": 139, "highest_NQR_line_MHz": 38.1}, "Sb1": {"Vzz_1e21_V_per_m2": -15.0, "asymmetry": 0.2, "Vzz_axis": "at 71° to its shortest bond (to Pd)", "isotope": "121Sb", "quadrupole_coupling_size_MHz": 197, "highest_NQR_line_MHz": 58.6}, "Sb2": {"Vzz_1e21_V_per_m2": 3.6, "asymmetry": 0.1, "Vzz_axis": "at 36° to its shortest bond (to Pd)", "isotope": "121Sb", "quadrupole_coupling_size_MHz": 47.3, "highest_NQR_line_MHz": 14.2}, "Sb3": {"Vzz_1e21_V_per_m2": -7.11, "asymmetry": 0.65, "Vzz_axis": "at 87° to its shortest bond (to Pd)", "isotope": "121Sb", "quadrupole_coupling_size_MHz": 93.4, "highest_NQR_line_MHz": 26.2}}}, "structure": {"cell": {"a": 4.52, "b": 24.932, "c": 7.706}, "sites": [["La", "4a", 0, -0.0036, 0.0278], ["La", "4a", 0, 0.3345, 0], ["Pd", "4a", 0, 0.1143, 0.8612], ["Pd", "4a", 0, 0.2089, 0.1201], ["Pd", "4a", 0, 0.2294, 0.7352], ["Pd", "4a", 0, 0.3684, 0.5692], ["Pd", "4a", 0, 0.4584, 0.7904], ["Sb", "4a", 0, 0.1075, 0.2583], ["Sb", "4a", 0, 0.274, 0.4199], ["Sb", "4a", 0, 0.4341, 0.2658]], "relaxed_in": "r²SCAN", "starting_structure": "a calculated one from the Alexandria database"}, "ground_state": {"method": "r²SCAN", "program": "our DFT code", "energy_above_hull_meV_per_atom": 53, "magnetic_order": "none"}, "notes_on_the_results": {"notes": ["At Sb2, a coarser mesh of k-points changes the gradient by 7%.", "By Löwdin's projections, Sb1's p orbital along the axis of Vzz holds 1.30 electrons, and the two across it 1.20 each on average; Sb2's p orbital along the axis of Vzz holds 1.15 electrons, and the two across it 1.17 each on average; Sb3's p orbital along the axis of Vzz holds 1.25 electrons, and the two across it 1.20 each on average. These counts move charge from anions to cations, so they compare only between sites with like neighbours, and to about 0.03 electron. In our tests an imbalance of under 0.2 electron followed the gradient poorly.", "The gradient at Pd1, Pd2, Pd3, Pd4 and Pd5 is what is left of large parts that cancel. In our repeats of gradients over 0.3 × 10²¹ V/m² that passed our other checks, our DFT code's and VASP's sizes differed by over a quarter at 3 of 36 sites of Pd and 12 of 55 of Pt.", "At La1, La2, Pd1, Pd2, Pd3, Pd4 and Pd5, a coarser mesh of k-points may change the gradient by up to a quarter, or by 0.04 × 10²¹ V/m² where it is small.", "Where the asymmetry is near 1, Vzz's sign and axis say little.", "The remaining notes are on the crystal's structure and ground state.", "The crystal's relaxation moved far from the starting structure."]}, "run_times": {"this_property": ["Our DFT code, r²SCAN single point with electric field gradients, 2 runs (20 atoms): 87 s (288 k-points) and 3.1 min (450 k-points) on 16 vCPUs (Intel Xeon).", "Our DFT code, r²SCAN single point (20 atoms, 288 k-points): 89 s on 16 vCPUs (Intel Xeon).", "Together these used 97 vCPU-minutes."]}}